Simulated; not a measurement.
{"formula": "SrCa3N", "space_group": "P2_1/c", "property": "electric field gradients and quadrupole couplings", "method": {"name": "r²SCAN+rVV10", "program": "dft", "known_error": "In our tests on 74 crystals, none a known magnet or with a U, 83 quadrupole couplings lay typically 10% from the measured ones, but small ones can be far off, and in four salts with nearly degenerate d orbitals Fe's Mössbauer splittings were mostly 1.6 to 3 times too large."}, "notes": ["The gradients are for atoms at rest. Vzz is the tensor's principal value of largest size. A coupling is the size of eQVzz/h, for the isotope's tabulated quadrupole moment Q (Stone, IAEA, INDC(NDS)-0833, 2021). A site's number counts its element's sites in the structure's order."], "caution": "Some of these results are doubtful; see the notes after them.", "values": {"sites": {"Sr": {"Vzz_1e21_V_per_m2": 3.99, "asymmetry": 0.5, "isotope": "87Sr", "quadrupole_coupling_size_MHz": 29.4, "highest_NQR_line_MHz": 4.81}, "Ca1": {"Vzz_1e21_V_per_m2": -5.16, "asymmetry": 0.16, "isotope": "43Ca", "quadrupole_coupling_size_MHz": 5.09, "highest_NQR_line_MHz": 1.09}, "Ca2": {"Vzz_1e21_V_per_m2": 4.77, "asymmetry": 0.15, "isotope": "43Ca", "quadrupole_coupling_size_MHz": 4.7, "highest_NQR_line_MHz": 1.01}, "Ca3": {"Vzz_1e21_V_per_m2": 4.58, "asymmetry": 0.68, "isotope": "43Ca", "quadrupole_coupling_size_MHz": 4.52, "highest_NQR_line_MHz": 0.921}, "N": {"Vzz_1e21_V_per_m2": -1.93, "asymmetry": 0.9, "Vzz_axis": "towards a neighbouring Ca", "isotope": "14N", "quadrupole_coupling_size_MHz": 0.952, "highest_NQR_line_MHz": 0.927}}}, "structure": {"cell": {"a": 11.202, "b": 6.534, "c": 8.824, "beta": 98.52}, "sites": [["Sr", "4e", 0.0773, 0.1786, 0.1874], ["Ca", "4e", 0.2424, 0.6568, 0.0633], ["Ca", "4e", 0.3628, 0.086, 0.9485], ["Ca", "4e", 0.4536, 0.5675, 0.8261], ["N", "4e", 0.4447, 0.7368, 0.5656]], "relaxed_in": "r²SCAN+rVV10", "starting_structure": "a calculated one from the Alexandria database"}, "ground_state": {"method": "r²SCAN+rVV10", "program": "dft", "energy_above_hull_meV_per_atom": 75, "magnetic_order": "ferromagnetic", "kind_of_order_is_decided_in_this_method": false}, "notes_on_the_results": {"notes": ["The run for the nuclei lost most of the crystal's weak moments, so its values aren't those of the magnetic state.", "By Löwdin's projections, N's p orbital along the axis of Vzz holds 1.49 electrons, and the two across it 1.43 each on average. These counts move charge from anions to cations, so they compare only between sites with like neighbours, and to about 0.03 electron. In our tests an imbalance of under 0.2 electron followed the gradient poorly.", "At Sr, Ca1, Ca2 and Ca3, a coarser mesh of k-points may change the gradient by up to a quarter, or by 0.04 × 10²¹ V/m² where it is small.", "Where the asymmetry is near 1, Vzz's sign and axis say little.", "The remaining notes are on the crystal's structure and ground state.", "The magnetic order is undecided, since a rougher run with opposed spins, which are slight within the atomic spheres, ended near or below parallel spins and wasn't followed up. DFT often gives a metal weak moments that the real one lacks, so this one's may not be real."]}, "run_times": {"this_property": ["r²SCAN+rVV10 single point with electric field gradients, 2 runs (20 atoms, spin-polarised): 4.3 min (150 k-points) and 6.5 min (300 k-points) on 16 vCPUs (AMD EPYC).", "r²SCAN+rVV10 single point, 2 runs (20 atoms, 150 k-points, spin-polarised): 4.9 to 17 min each on 16 vCPUs.", "Together these used 8.6 vCPU-hours."]}}